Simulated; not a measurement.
{"formula": "Mg54Ag17", "space_group": "Immm", "property": "plasma frequency and Fermi velocity", "method": {"name": "r²SCAN", "program": "The DFT code and BoltzTraP2 26.3.1", "known_error": "In our tests on 28 metals, its plasma frequencies missed the measured ones by 13% in the median and were mostly too high, most of all in the magnets Fe and FeSn, at 1.7 and 2.6 times the measured."}, "caution": "Some of these results are doubtful; see the notes after them.", "structure": {"cell": {"a": 14.087, "b": 14.11, "c": 14.56}, "sites": [["Mg", "4e", 0.3857, 0, 0], ["Mg", "4g", 0, 0.3843, 0], ["Mg", "4i", 0, 0, 0.3546], ["Mg", "8l", 0, 0.1794, 0.1038], ["Mg", "8l", 0, 0.3173, 0.4018], ["Mg", "8m", 0.111, 0, 0.1691], ["Mg", "8m", 0.398, 0, 0.3362], ["Mg", "8n", 0.175, 0.1085, 0], ["Mg", "8n", 0.3727, 0.3932, 0], ["Mg", "16o", 0.1182, 0.1813, 0.2867], ["Mg", "16o", 0.1885, 0.3099, 0.1086], ["Mg", "16o", 0.1923, 0.3866, 0.3207], ["Ag", "2a", 0, 0, 0], ["Ag", "4f", 0.1898, 0.5, 0], ["Ag", "4j", 0.5, 0, 0.1698], ["Ag", "8l", 0, 0.333, 0.2107], ["Ag", "8m", 0.2015, 0, 0.3337], ["Ag", "8n", 0.3323, 0.2071, 0]], "relaxed_in": "r²SCAN", "starting_structure": "a measured one from the Crystallography Open Database"}, "values": {"plasma_frequency_eV": null, "rms_fermi_velocity_1e5_m_per_s": null, "resistivity_times_mean_free_path_1e-16_ohm_m2": null}, "ground_state": {"method": "r²SCAN", "program": "dft", "energy_above_hull_meV_per_atom": 0, "magnetic_order": "none"}, "notes_on_the_results": {"notes": ["The sums over the Fermi surface are at 300 K, without spin–orbit coupling. The plasma frequency is Drude's, unscreened. All electrons are taken to have one mean free path λ, which isn't calculated. Correlations that make electrons heavier are left out. The figures below failed a check, so they are only a guide, and aren't given as values.", "The plasma frequency is 3.32 eV along b, 3.11 along a and 2.98 along c, with a root mean square of 3.14. The root-mean-square velocity is 4.85 × 10⁵ m/s. On their own k-mesh, these sums have 0.33 states per eV and atom at the Fermi level.", "The resistivity times λ is 24.3 × 10⁻¹⁶ Ω m² along b, 26.5 along a and 28.4 along c, with a harmonic mean of 26.3.", "These figures aren't settled: between the two densest k-meshes that were used, the lowest, the middle and the highest plasma frequency differ by 0.27, 0.20 and 0.23 eV, and their root mean square by 7%.", "These figures fail our check of the slopes at some points, where the interpolated ones are about 9% too shallow."]}, "run_times": {"this_property": ["r²SCAN single point with band energies, 13 runs (71 atoms, 32 k-points): from 50 s (bands at 17 k-points) to 16 min (bands at 320 k-points) on 16 vCPUs, summing to 1.8 h.", "BoltzTraP2, band interpolation and Boltzmann transport, 6 runs (71 atoms, 16 bands): from 2 s (17 irreducible k-points) to 16 s (1,530 irreducible k-points) on 4 vCPUs, summing to 31 s.", "Together these used 28 vCPU-hours."]}}